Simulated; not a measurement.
{"formula": "La2Pd4Sn3Sb", "space_group": "P-4m2", "property": "relaxed structure and formation energy", "method": {"name": "r²SCAN", "program": "dft", "known_error": "On alloys and other crystals with few anions or none in our tests, it missed measured formation enthalpies by 0.05 eV per atom and volumes by 1.5% on average. Its competing phases and elements may have used any of our builds. Put on one zero, their energies agreed within 0.13 meV per atom in nine of ten, but about one magnetic run in fifty ended in another state."}, "notes": ["A learned potential took the relaxation's first steps, and DFT finished it. No distortion of lower symmetry was looked for, except any that an order of spins or orbitals brings, so the crystal may be unstable against one.", "The values with spin–orbit coupling rest on a further run, with no atom moved. All the others leave it out.", "The hull is built from a list of measured and predicted phases of these elements, in the same method. Most of those were relaxed by a learned potential and then loosely by DFT, which in a few left the potential's cell as it was.", "In our tests the cohesive energies of 22 transition metals missed by 0.4 eV per atom on average, and a compound carries its elements' errors in proportion.", "The states at the Fermi level are averaged over about 0.1 eV.", "A label such as Pd1 counts that element's sites, in the structure's order.", "Our list of phases has no other structure of this formula, so none was compared.", "r²SCAN puts grey tin, the reference for Sn, about 0.1 eV per atom too far below white tin, the metal (against the real difference in Mehl et al., arXiv:2010.07168). So a metal's formation energy can be about 0.1 eV too high for each Sn atom, as our fit to measured intermetallics also finds, with a wide scatter. That changes its energy above the hull only where elemental Sn is a competing phase."], "values": {"formation_energy_eV_per_atom": -0.866, "energy_above_hull_meV_per_atom": 46, "cohesive_energy_eV_per_atom": 4.52, "band_gap_eV": 0.0, "states_at_fermi_level_per_eV_per_atom": 0.58, "unenhanced_sommerfeld_coefficient_mJ_per_K2_per_mol_of_atoms": 1.36, "density_g_per_cm3": 8.57, "volume_Å3_per_atom": 22.89, "magnetic_order": "none", "formation_energy_with_spin_orbit_eV_per_atom": -0.862, "band_gap_with_spin_orbit_eV": 0.0, "states_at_fermi_level_with_spin_orbit_per_eV_per_atom": 0.58, "dimensions_of_bonding": 3, "is_polar": false, "nearest_neighbours_Å": {"Pd–Sn": 2.62, "Pd–Sb": 2.69, "La–Pd": 3.47}, "neighbours": {"La": "8 Pd (4 at 3.47 and 4 at 3.57 Å), 6 Sn (4 at 3.53 and 2 at 3.56 Å) and 2 Sb at 3.56 Å [1 more Sn at 3.87 Å]", "Pd1 and Pd2": "4 Sn at 2.67 Å, 4 Pd at 3.30 Å and 4 La at 3.47 Å", "Pd3": "3 Sn (1 at 2.62 and 2 at 2.69 Å), 2 Sb at 2.69 Å and 4 La at 3.57 Å", "Sn1": "4 Pd at 2.69 Å, 4 Sb at 3.30 Å and 4 La at 3.56 Å", "Sn2": "5 Pd (1 at 2.62 and 4 at 2.67 Å) and 4 La at 3.53 Å [1 more La at 3.87 Å]", "Sb": "4 Pd at 2.69 Å, 4 Sn at 3.30 Å and 4 La at 3.56 Å"}, "lowest_mixture_of_other_formulas": [{"formula": "LaPd2Sn2", "space_group": "P4/nmm", "share_of_atoms": 0.5, "formation_energy_eV_per_atom": -0.861, "structure_is_by_analogy": true}, {"formula": "LaPdSb", "space_group": "P6_3/mmc", "share_of_atoms": 0.3, "formation_energy_eV_per_atom": -1.268, "structure_is_from": "the Materials Project"}, {"formula": "PdSn", "space_group": "Pnma", "share_of_atoms": 0.2, "formation_energy_eV_per_atom": -0.503, "structure_is_from": "the Materials Project"}], "energy_above_that_mixture_meV_per_atom": 46}, "structure": {"cell": {"a": 4.665, "c": 10.514}, "sites": [["La", "2g", 0, 0.5, 0.2441], ["Pd", "1a", 0, 0, 0], ["Pd", "1b", 0.5, 0.5, 0], ["Pd", "2g", 0, 0.5, 0.6265], ["Sn", "1c", 0.5, 0.5, 0.5], ["Sn", "2g", 0, 0.5, 0.876], ["Sb", "1d", 0, 0, 0.5]], "relaxed_in": "r²SCAN", "before_relaxation": {"source": "a calculated one from the Alexandria database", "space_group": "P-4m2", "cell": {"a": 4.674, "c": 10.637}, "sites": [["La", "2g", 0, 0.5, 0.2424], ["Pd", "1a", 0, 0, 0], ["Pd", "1b", 0.5, 0.5, 0], ["Pd", "2g", 0, 0.5, 0.6274], ["Sn", "1c", 0.5, 0.5, 0.5], ["Sn", "2g", 0, 0.5, 0.8744], ["Sb", "1d", 0, 0, 0.5]]}}, "notes_on_the_results": {"notes": ["The formation energy is relative to double hcp La, fcc Pd (ferromagnetic in r²SCAN, unlike the real metal; the moments lower that metal by about 10 meV per Pd atom), grey Sn and rhombohedral Sb.", "No lower state came from starting with parallel or opposed spins."]}, "run_times": {"relaxation_and_ground_state": ["The learned potential PET-MAD, first guess at the structure, which DFT may not use (10 atoms): 14 s on 4 vCPUs (AMD EPYC).", "r²SCAN single point, 7 runs (10 atoms): from 12 s (144 k-points, light settings) to 28 s (144 k-points, spin-polarised, light settings) on 4 vCPUs (AMD EPYC), summing to 2.6 min.", "r²SCAN single point, 4 runs (20 atoms, 72 k-points, spin-polarised, light settings): 17 to 28 s each on 16 vCPUs (AMD EPYC), summing to 87 s.", "r²SCAN relaxation, 2 runs (10 atoms): 16 s (384 k-points, 4 steps) and 17 s (192 k-points, 6 steps) on 16 vCPUs (AMD EPYC).", "r²SCAN single point with band energies (10 atoms, 196 k-points, bands at 121 k-points): 12 s on 16 vCPUs (AMD EPYC).", "r²SCAN single point with density of states (10 atoms, 147 k-points, 1,176-point k-mesh for the density of states): 15 s on 16 vCPUs (AMD EPYC).", "r²SCAN+SOC single point with density of states (10 atoms, 147 k-points, 1,176-point k-mesh for the density of states): 52 s on 16 vCPUs (AMD EPYC).", "Together these used 65 vCPU-minutes."]}}